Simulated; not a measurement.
{"material": "a (110) superlattice of rutile TiO₂ and GeO₂, with 1 and 1 planes of cations in turn, stress-free", "wanted": "its energy against competing phases", "series": ["a (110) superlattice of rutile TiO₂ and another oxide, with 1 and 1 planes of cations in turn, stress-free: that oxide changes", "a (hkl) superlattice of rutile TiO₂ and GeO₂, with 1 and 1 planes of cations in turn, stress-free: the layers' plane changes", "a (110) superlattice of rutile TiO₂ and GeO₂, stress-free: the number of planes of each changes"], "method": "Plane-wave PAW DFT in VASP 6.6.1 (a patched build, r10), at 0 K and without spin, in a neutral periodic cell, Ti₄Ge₄O₁₆. It has a cutoff of 600 eV, mostly the GW potentials, a correction for Pulay stress, and 12 k-points, moved a quarter of a step off Γ. The learned potential PET-MAD searched for distortions from 34 shaken starts, and PBEsol relaxed its lowest minimum. Each functional relaxed the atoms and the lattice itself, and went on downhill wherever a vibration at Γ was unstable, alone or with a strain, whose stiffness was taken from the learned potential. So only distortions with this cell's period were tried. Each other phase has its own search and relaxations, in a cell and on a k-mesh of its own. HSE06's energies are for the r²SCAN+rVV10 structures, as PBEsol's on a fine k-mesh plus the hybrid's change from it on a coarse one.", "definitions": "A formula unit is that of the undoped host, TiO₂, with its share of any added or missing atoms. Energies have no zero-point or thermal part, and no surfaces. A cell's framework is the bonds of the cations on Ti's sites, up to 1.3 times each one's mean length. The cell counts as its phase while it keeps most of the ideal framework's bonds, gains few others, and keeps roughly its shape, so it may be tilted, distorted, or rebuilt around a dopant. Coordinations are Hoppe's effective ones. Other compounds of these elements, which weren't tried, may lie lower.", "known_errors": ["Against measurements, where the first method is judged by marks that were set beforehand.", "The enthalpy from undoped rutile to anatase, brookite and α-PbO₂-type TiO₂, in r²SCAN+rVV10, PBEsol, the LDA and HSE06: 3 changes are off by 169%, 287%, 240% and 305% of their mean size (mark 50%); the sign is right in 0, 0, 0 and 0 of 3 (mark 100%). That misses.", "No superlattice has a check against measurements.", "No energy of splitting has a check against measurements.", "In four cases, finer k-meshes moved these energies by up to 1.5 meV per formula unit (6% of that difference), and HSE06's by up to 4 meV (1% of that one).", "The learned potential slightly favours polar forms. Of the first 135 cells that were searched again from another seed, two ended lower, by 1 and 4 meV per formula unit. "], "a_formula_unit_could_split_into": {"rutile TiO₂": 0.5, "rutile GeO₂": 0.5}, "its energy over the compounds into which it could split, in meV per formula unit": {"r²SCAN+rVV10": 39.3, "PBEsol": 23.2, "LDA": 27.0, "HSE06": 40.5, "methods_agree_on_the_sign": "yes"}, "each_phase_in_r²SCAN+rVV10": {"rutile": {"space_group": "Pmmm", "a_b_c_A": [4.511, 4.511, 2.903], "volume_per_formula_unit_A3": 29.53, "mean_bond_A_and_coordination": {"Ti": [1.935, 6.0], "Ge": [1.908, 6.0]}, "framework's_bonds": {"ideal": 48, "lost": 0, "new": 0}, "largest_shift_from_an_ideal_site_A": 0.04, "HSE06_gap_eV": 3.15}, "rutile TiO₂": {"space_group": "P4_2/mnm", "a_b_c_A": [4.584, 4.584, 2.951], "volume_per_formula_unit_A3": 31.0, "mean_bond_A_and_coordination": {"Ti": [1.954, 6.0]}, "framework's_bonds": {"ideal": 48, "lost": 0, "new": 0}, "largest_shift_from_an_ideal_site_A": 0.0, "HSE06_gap_eV": 3.4}, "rutile GeO₂": {"space_group": "P4_2/mnm", "a_b_c_A": [4.404, 4.404, 2.875], "volume_per_formula_unit_A3": 27.87, "mean_bond_A_and_coordination": {"Ge": [1.887, 6.0]}, "framework's_bonds": {"ideal": 48, "lost": 0, "new": 0}, "largest_shift_from_an_ideal_site_A": 0.0, "HSE06_gap_eV": 3.77}}, "run_times": ["a search with the learned potential PET-MAD, 3 runs (24 atoms): 45 to 73 s each on 16 vCPUs (AMD EPYC).", "PBEsol relaxation in VASP, 9 runs (24 atoms): 98 to 599 s each on 16 vCPUs (AMD EPYC, Intel Xeon).", "PBEsol forces on displaced atoms in VASP, 13 runs (24 atoms): 512 to 1,302 s each on 16 vCPUs (AMD EPYC, Intel Xeon).", "r²SCAN+rVV10 relaxation in VASP, 5 runs (24 atoms): 936 to 1,695 s each on 16 vCPUs (AMD EPYC, Intel Xeon).", "PBEsol permittivity and Born charges by perturbation theory in VASP, 4 runs (24 atoms): 827 to 1,226 s each on 16 vCPUs (AMD EPYC).", "r²SCAN+rVV10 forces on displaced atoms in VASP, 7 runs (24 atoms): 666 to 1,146 s each on 16 vCPUs (AMD EPYC, Intel Xeon).", "r²SCAN+rVV10 forces on a crystal that slides across the grid in VASP, 4 runs (24 atoms): 154 to 571 s each on 16 vCPUs (AMD EPYC, Intel Xeon).", "r²SCAN+rVV10 relaxation under constant forces in VASP (24 atoms): 487 s on 16 vCPUs (AMD EPYC).", "r²SCAN+rVV10 levels on a fine mesh in VASP (24 atoms): 357 s on 16 vCPUs (AMD EPYC).", "PBEsol relaxation under constant forces in VASP (24 atoms): 179 s on 16 vCPUs (AMD EPYC).", "PBEsol levels on a fine mesh in VASP, 4 runs (24 atoms): 126 to 295 s each on 16 vCPUs (AMD EPYC, Intel Xeon).", "LDA relaxation in VASP, 3 runs (24 atoms): 311 to 877 s each on 16 vCPUs (AMD EPYC).", "LDA forces on displaced atoms in VASP, 4 runs (24 atoms): 179 to 431 s each on 16 vCPUs (AMD EPYC, Intel Xeon).", "LDA permittivity and Born charges by perturbation theory in VASP (24 atoms): 1,129 s on 16 vCPUs (AMD EPYC).", "LDA relaxation under constant forces in VASP (24 atoms): 290 s on 16 vCPUs (AMD EPYC).", "LDA levels on a fine mesh in VASP (24 atoms): 250 s on 16 vCPUs (AMD EPYC).", "HSE06 single point in VASP, 3 runs (24 atoms): 557 to 712 s each on 32 vCPUs (AMD EPYC, Intel Xeon).", "dielectric-dependent hybrid single point in VASP (24 atoms): 576 s on 32 vCPUs (AMD EPYC)."]}